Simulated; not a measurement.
{"formula": "Na4PaNp3Se8", "space_group": "R-3m", "property": "Mössbauer parameters", "of": {"nucleus": "237Np"}, "method": {"name": "r²SCAN+rVV10", "program": "dft", "known_error": "In our tests its isomer shifts missed 6 measured ones by 6 mm/s on average, of a range of 92."}, "notes": ["The parameters are for atoms at rest. They are calculated with harder PAW data than usual. Velocities are for the γ ray of 59.54 keV. The coupling is eQVzz, for the ground level's tabulated quadrupole moment Q of +3886 mb (Stone, IAEA, INDC(NDS)-0833, 2021).", "The isomer shift is against NpAl₂, from the density at the nucleus by a straight line that is fitted to the measured shifts of 6 sites. So few sites, of which only one is in a metal, make the known error itself unsure. The one of Np(VI) was missed by 16 mm/s when it was left out of the fit. We haven't compared this nucleus's calculated couplings with measured ones.", "Spin–orbit coupling is left out, which can move the gradients at and beside Pa and Np. In our tests it moved some heavy elements' by next to nothing, and Bi's in Bi₂Se₃ by over half.", "The gradients are those of the magnetic state, whose order, uneven filling of the orbitals or slight distortion can give a site a gradient or an asymmetry that the structure's symmetry forbids.", "The remaining notes are on the crystal's structure and ground state.", "Few compounds of Pa have been made, so a missing competing phase is likelier than usual.", "A partly filled 5f shell has several states in r²SCAN, and a calculation can end in one that is up to 0.1 eV per atom above the lowest, with another gap and another ranking of the magnetic orders.", "The ground state's moments on protactinium and neptunium are the spins alone, without the orbital moments that spin–orbit coupling brings. The real moments on protactinium and neptunium, and their order, may be quite different, or they may vanish.", "r²SCAN+rVV10 can give a metal moments that are too large, or that the real one lacks, and can choose the wrong order."], "values": {"sites": {"Np": {"isomer_shift_mm_per_s": 23, "quadrupole_coupling_mm_per_s": null}}}, "structure": {"cell": {"a": 8.37, "c": 20.739}, "sites": [["Na", "3a", 0, 0, 0], ["Na", "9e", 0.5, 0, 0], ["Pa", "3b", 0, 0, 0.5], ["Np", "9d", 0.5, 0, 0.5], ["Se", "6c", 0, 0, 0.2469], ["Se", "18h", 0.1642, 0.8358, 0.5801]], "relaxed_in": "r²SCAN+rVV10", "starting_structure": "a calculated one from the Alexandria database"}, "ground_state": {"method": "r²SCAN+rVV10", "program": "dft", "energy_above_hull_meV_per_atom": 14, "magnetic_order": "antiferromagnetic"}, "notes_on_the_results": {"notes": ["At Np the calculation gives a quadrupole coupling eQVzz of +12.58 mm/s, from Vzz = +6.43 at 74° to its shortest bond (to Se) and η = 0.14, with Vzz in 10²¹ V/m².", "No quadrupole coupling is given as a value, since the f shell may be partly filled, and this calculation can't be relied on for which of its orbitals are filled.", "No hyperfine field is given, since at Np it usually comes mostly from the 5f electrons' orbital moment, which needs spin–orbit coupling.", "The remaining notes are on the crystal's structure and ground state.", "The ground state's Fermi level lies about 0.3 eV above a gap of about 0.6 eV, with 4 electrons between them for every 32 atoms. r²SCAN puts the filled 5f levels of protactinium and neptunium too high and the empty ones too low, which can close a gap.", "Spin–orbit coupling takes the ground state's density of states at the Fermi level from 0.33 to 0.44 per eV per atom."]}, "run_times": {"this_property": ["r²SCAN+rVV10 single point with electric field gradients, with its SCF unconverged, 2 runs (32 atoms, spin-polarised, 800 eV cutoff): 17 min (64 k-points) and 28 min (108 k-points) on 32 vCPUs (Intel Xeon).", "r²SCAN+rVV10 single point with electric field gradients, 2 runs (32 atoms, spin-polarised, 800 eV cutoff): 16 min (64 k-points) and 62 min (108 k-points) on 32 vCPUs.", "Together these used 66 vCPU-hours."]}}